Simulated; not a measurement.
{"formula": "RhIrBi6", "space_group": "C2/m", "property": "Bader charges", "method": {"name": "r²SCAN+rVV10, with Bader's analysis of the density", "program": "our DFT code", "known_error": "In our tests on over 100 crystals, our DFT code's and VASP's mean charges of an element differed by 0.01 e in the median, and by about 0.3 e at most, in perchlorates, where our DFT code's match a calculation with all the electrons."}, "notes": ["Sites are numbered by element in the order of the structure's list, and are given only where an element's atoms differ by 0.05 e or more.", "A Bader charge is not an oxidation state: in a salt it's usually smaller, and in an alloy it also counts how the atoms share the space.", "Our own script averages the atoms' charges, and gives any maximum of the density on a bond between two like atoms of a non-metal or metalloid to those atoms.", "Electrons between the atoms, as in an electride, count as an atom's unless the density has a maximum there.", "The values leave out spin–orbit coupling."], "values": {"mean_charges_e": {"Rh": -0.55, "Ir": -0.8, "Bi": 0.23}, "charges_of_unlike_sites_e": {"Bi1": 0.27, "Bi2": 0.18, "Bi3": 0.23, "Bi4": 0.23}, "mean_basin_volumes_Å3": {"Rh": 20.6, "Ir": 23.7, "Bi": 30.0}}, "structure": {"cell": {"a": 13.665, "b": 9.667, "c": 9.67, "beta": 134.97}, "sites": [["Rh", "4e", 0.25, 0.25, 0], ["Ir", "4f", 0.25, 0.25, 0.5], ["Bi", "4i", 0.1559, 0, 0.4924], ["Bi", "4i", 0.1577, 0, 0.8218], ["Bi", "8j", 0.0005, 0.3361, 0.8436], ["Bi", "8j", 0.164, 0.3431, 0.6647]], "relaxed_in": "r²SCAN+rVV10", "starting_structure": "a calculated one from the Alexandria database"}, "ground_state": {"method": "r²SCAN+rVV10", "program": "our DFT code", "energy_above_hull_meV_per_atom": 0, "magnetic_order": "none"}, "notes_on_the_results": {"notes": ["The remaining notes are on the crystal's structure and ground state.", "Spin–orbit coupling takes the ground state's density of states at the Fermi level from 0.05 to 0.09 per eV per atom."]}, "run_times": {"this_property": ["Our DFT code, r²SCAN+rVV10 single point with Bader charges (16 atoms, 192 k-points): 70 s on 16 vCPUs (Intel Xeon)."]}}